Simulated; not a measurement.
{"formula": "NaYZn(SO4)3", "space_group": "R3c", "property": "band gap", "method": {"name": "HSE06, without phonons or spin–orbit coupling, but for the values that name the coupling", "program": "dft"}, "structure": {"cell": {"a": 8.865, "c": 22.733}, "sites": [["Na", "6a", 0, 0, -0.0003], ["Y", "6a", 0, 0, 0.1494], ["Zn", "6a", 0, 0, 0.3561], ["S", "18b", 0.0459, 0.3613, 0.4233], ["O", "18b", -0.0074, 0.199, 0.7033], ["O", "18b", 0.0329, 0.1894, 0.4216], ["O", "18b", 0.138, 0.4543, 0.4768], ["O", "18b", 0.1375, 0.4661, 0.7551]], "relaxed_in": "r²SCAN", "starting_structure": "a calculated one from the Materials Project"}, "values": {"band_gap_eV": 6.63, "gap_type": "direct", "valence_top_at": "Γ", "conduction_bottom_at": "Γ", "least_direct_gap_eV": 6.63, "band_gap_with_spin_orbit_eV": 6.63}, "ground_state": {"method": "r²SCAN", "program": "dft", "energy_above_hull_meV_per_atom": 33, "band_gap_eV": 5.35, "magnetic_order": "none"}, "notes_on_the_results": {"notes": ["Spin–orbit coupling doesn't change the gap in r²SCAN on this structure, and so is taken not to change HSE06's."], "on_the_method": {"known_error": "In our tests on 19 crystals other than halides to which it gave over 6 eV, HSE06 missed the measured gap, mostly an edge of absorption, by 0.65 eV on average, and was usually too narrow."}}, "run_times": {"this_property": ["HSE06 single point with band energies (36 atoms, 16 k-points, bands at 2 k-points): 63 s on 16 vCPUs (Intel Xeon).", "r²SCAN+SOC single point with band energies (36 atoms, 25 k-points, with a search for the band edges over many further k-points): 2.9 min on 16 vCPUs (Intel Xeon).", "Together these used 63 vCPU-minutes.", "Of these, the runs added for a study of the band edges with spin–orbit coupling (methods run: r²SCAN+SOC) used 46 vCPU-minutes.", "A calculation may also rest on runs that weren't added for it."]}}